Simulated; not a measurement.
{"formula": "HfP2Se6", "space_group": "R3", "property": "one free layer's structure and bands, and the energy to peel it off the crystal", "method": {"name": "r²SCAN+rVV10, with HSE06 for the gap that is marked so", "program": "dft", "known_error": "In our tests its exfoliation energies lay within the wide scatter of measurements for three crystals and 35% under the one measurement for a fourth, the gaps of 11 monolayers were on average a fifth narrower than tunnelling spectra give on a substrate (which itself narrows them), and the ionisation energies of three dichalcogenides were within 0.15 eV of the usual values on a substrate, so that with the narrow gaps their affinities came out 0.4 to 0.6 eV too large, while wide-gap BN's ionisation energy was 1.5 eV too small. Those tests were all without HSE06."}, "notes": ["The layer's other figures leave out spin–orbit coupling.", "The shortest contact between the crystal's layers is Se–Se.", "The layer was relaxed with about 14 Å of vacuum between its images, keeping its symmetry, and wasn't tested for distortions or unstable vibrations. Its cell is converged to about 0.3% by its stress, with any steps made between relaxations in fixed cells.", "The space group and the ground state are the bulk crystal's, as are the sizes of the errors in the later notes, though their warnings about the method hold for the layer too.", "The remaining notes are on the crystal's structure and ground state.", "The gap in r²SCAN+rVV10 is typically 20 to 30% too narrow, by our tests."], "caution": "Some of these results are doubtful; see the notes after them.", "structure": {"free_layer": {"layer_group_in_its_standard_setting": "p312", "cell": {"a": 6.469, "b": 6.469, "gamma": 120.0}, "columns": ["element", "x", "y", "height_Å"], "atoms": [["Hf", 0.0, 0.0, 0.0], ["P", 0.3333, 0.6667, -1.103], ["P", 0.3333, 0.6667, 1.103], ["Se", 0.0278, 0.7025, -1.737], ["Se", 0.2975, 0.3253, -1.737], ["Se", 0.6747, 0.9722, -1.737], ["Se", 0.0278, 0.3253, 1.737], ["Se", 0.2975, 0.9722, 1.737], ["Se", 0.6747, 0.7025, 1.737]], "relaxed_in": "r²SCAN+rVV10"}, "bulk_crystal": {"cell": {"a": 6.446, "c": 20.14}, "sites": [["Hf", "3a", 0, 0, 0], ["P", "3a", 0, 0, 0.2774], ["P", "3a", 0, 0, 0.3871], ["Se", "9b", 0.0059, 0.3609, 0.7517], ["Se", "9b", 0.0091, 0.6427, 0.5801]], "relaxed_in": "r²SCAN+rVV10", "starting_structure": "a calculated one from the Open Quantum Materials Database"}}, "values": {"exfoliation_energy_meV_per_Å2": 15.2, "exfoliation_energy_meV_per_atom": 61, "layer_band_gap_eV": 2.15, "layer_gap_is_direct": null, "layer_least_direct_gap_eV": 2.17, "layer_least_direct_gap_at": "K", "layer_band_gap_hse06_eV": 2.67, "layer_band_gap_with_spin_orbit_eV": 2.08, "layer_ionisation_energy_eV": 6.29, "layer_electron_affinity_eV": 4.14, "layer_magnetic_order": "none", "layer_thickness_between_outermost_nuclei_Å": 3.47, "layer_strain_when_freed_percent": 0.4, "layer_spacing_in_the_crystal_Å": 6.71, "shortest_contact_between_layers_Å": 3.84}, "ground_state": {"method": "r²SCAN+rVV10", "program": "dft", "energy_above_hull_meV_per_atom": 0, "magnetic_order": "none"}, "notes_on_the_results": {"notes": ["The layer's gap comes out indirect, with its valence top at K and its conduction bottom at a point 0.8 of the way from Γ to K, but by under 0.1 eV, too little for the method to settle.", "In HSE06, by the DFT code, at the same positions and without spin–orbit coupling, the layer's gap is 2.67 eV, direct or nearly so. The crystal's gap in HSE06 is 2.41 eV.", "In the DFT code's r²SCAN+rVV10, the layer's gap is 2.08 eV with spin–orbit coupling and 2.15 eV without."]}, "run_times": {"this_property": ["r²SCAN+rVV10 single point, 9 runs (9 atoms): from 10 s to 20 s (both of those: 4×4×4 k-mesh) on 4 vCPUs (AMD EPYC), summing to 1.9 min.", "r²SCAN+rVV10 relaxation in a fixed cell, 3 runs (9 atoms, 16 k-points, cell with vacuum, 5 steps): 17 to 20 s each on 4 vCPUs (AMD EPYC), summing to 56 s.", "r²SCAN+rVV10 single point with band energies, 2 runs (9 atoms, 16 k-points, bands at 18 k-points, cell with vacuum): 23 s each on 4 vCPUs (AMD EPYC).", "r²SCAN+rVV10 single point with band energies, 2 runs (9 atoms, 16 k-points, bands at 25 k-points, cell with vacuum): 12 to 14 s each on 16 vCPUs (AMD EPYC).", "HSE06 single point with band energies (9 atoms, 32 k-points, bands at 2 k-points, cell with vacuum): 30 s on 32 vCPUs (AMD EPYC).", "HSE06 single point with band energies (9 atoms, 50 k-points, bands at 3 k-points): 44 s on 16 vCPUs (AMD EPYC).", "r²SCAN+rVV10+SOC single point with band energies (9 atoms, 12 k-points, bands at 12 k-points, cell with vacuum): 26 s on 16 vCPUs (AMD EPYC).", "Together these used 56 vCPU-minutes."]}}